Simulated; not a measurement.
{"formula": "AgRhAsO6", "space_group": "P-31c", "property": "orbital make-up of the electronic states", "method": {"name": "r²SCAN, with Löwdin's projections of the states", "program": "our DFT code", "known_error": "In our tests on 61 crystals, our DFT code and VASP agreed within 0.05 eV on a centre and 1 point on a share nine times in ten, but another choice of orbitals often changes a share by 10 to 60% of itself, and typically moves a centre by 0.1 eV, or by 0.3 for an early metal's d and 0.7 for a metal's p."}, "notes": ["Our DFT code projects the states on free atoms' orbitals, made orthogonal by Löwdin's method, and our own script averages over energy, so counts and shares are approximate.", "A shell's centre is the mean energy of the middle 80% of its filled states, over all its element's atoms, and its marks are the means around their 10% and 90% points. Its count includes its share of the bonds, so a formally empty shell has one too.", "What a shell has below the lowest energy that is counted, as in the 2s bands of N, O and F, is left out, so its count can be short.", "Energies are from the Fermi level, and states are counted down to −12 eV, or −17 for As 4s. A shell may have gaps between its marks, so its centre is a mean and needn't be a level. Weight in a distant band can pull a mark far out, and the centre too.", "Densities of states are of both spins, and are converged to about 5%, except beside narrow peaks and in dips. Those at the Fermi level are averaged over about 0.1 eV, so beside a steep edge they take in its tail.", "The rest of the states lies in shells that aren't named, such as most elements' outer s, or in no orbital, as between the atoms. Most metals' empty p shells aren't projected on, so their neighbours' counts and shares take in part of that weight.", "The remaining notes are on the crystal's structure and ground state.", "Without a U, r²SCAN can turn an insulating oxide or halide with moments into a metal.", "r²SCAN can give a metal moments that are too large, or that the real one lacks, and can choose the wrong order."], "caution": "The crystal's structure or ground state is in some doubt; see the notes after the results.", "structure": {"cell": {"a": 5.011, "c": 9.255}, "sites": [["Ag", "2b", 0, 0, 0], ["Rh", "2c", "1/3", "2/3", 0.25], ["As", "2d", "2/3", "1/3", 0.25], ["O", "12i", 0.0151, 0.3782, 0.6382]], "relaxed_in": "r²SCAN", "starting_structure": "a calculated one from the Alexandria database"}, "values": {"filled_shells": {"Ag 4d": {"electrons_per_atom": 9.4, "centre_eV": -2.96, "lower_mark_eV": -5.1, "upper_mark_eV": -0.9}, "Rh 4d": {"electrons_per_atom": 6.8, "centre_eV": -3.87, "lower_mark_eV": -7.0, "upper_mark_eV": -0.5}, "As 4s": {"electrons_per_atom": 0.7, "centre_eV": -9.74, "lower_mark_eV": -10.3, "upper_mark_eV": -4.7}, "As 4p": {"electrons_per_atom": 1.1, "centre_eV": -6.19, "lower_mark_eV": -7.3, "upper_mark_eV": -2.9}, "O 2p": {"electrons_per_atom": 4.8, "centre_eV": -3.67, "lower_mark_eV": -7.0, "upper_mark_eV": -1.0}}, "states_at_the_fermi_level_per_eV_per_atom": 0.48, "mean_states_per_eV_per_atom_in_ranges_from_the_fermi_level": {"−1.5 to 0 eV": 0.61, "−0.3 to 0 eV": 0.56, "0 to 0.3 eV": 0.53, "0 to 1.5 eV": 0.22}, "shares_at_the_fermi_level_percent": {"O 2p": 49, "Rh 4d": 26, "Ag 4d": 20, "As 4p": 1, "the rest": 3}, "states_at_the_fermi_level_per_eV_per_atom_of_its_element": {"Ag 4d": 0.85, "Rh 4d": 1.14, "As 4s": 0.021, "As 4p": 0.037, "O 2p": 0.36}}, "ground_state": {"method": "r²SCAN", "program": "our DFT code", "energy_above_hull_meV_per_atom": 103, "magnetic_order": "ferrimagnetic"}, "notes_on_the_results": {"notes": ["Within 1.5 eV of the Fermi level the density of states, per eV and atom and averaged over about 0.1 eV, is highest (0.74) at −0.95 eV. Within 1.5 eV of the Fermi level it is lowest (0.000) at the upper end of that range.", "The remaining notes are on the crystal's structure and ground state.", "In its magnetic order, a distortion shifts atoms by up to 0.02 Å, which is averaged out in the structure that is given.", "The ground state leaves out spin–orbit coupling, which is strong on Rh, and can change or remove the moments, and with them the order and any gap."]}, "run_times": {"this_property": ["Our DFT code, r²SCAN single point with density of states (18 atoms, 256 k-points, 1,575-point k-mesh for the density of states, spin-polarised): 1.7 min on 16 vCPUs (AMD EPYC)."]}}